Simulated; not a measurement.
{"formula": "K4BaSi3O9", "space_group": "Ama2", "property": "effective masses", "method": {"name": "r²SCAN without spin–orbit coupling or phonons, as the bare bands' conductivity masses, averaged over each edge's carriers at 300 K", "program": "The DFT code and BoltzTraP2 26.3.1", "known_error": "We have no test on bands as narrow as its holes', whose masses depend strongly on the functional, and whose real carriers often hop as small polarons, while in our tests the electrons' masses of 12 semiconductors were 8% off HSE06's."}, "notes": ["A carrier's mass is the harmonic mean over directions.", "The distance to the next band is the least at one k-point, among the states within 0.1 eV of the edge.", "A density-of-states mass gives the effective density of states at 300 K, and can lie under the conductivity mass where a band isn't parabolic.", "Values are capped at 50 mₑ. A heavier mass is only rough, and the interpolation's noise can make it far too light.", "Coordinates of k are in the reciprocal axes of the conventional cell.", "The remaining notes are on the crystal's structure and ground state.", "The gap in r²SCAN is typically 20 to 30% too narrow, by our tests."], "structure": {"cell": {"a": 11.141, "b": 8.117, "c": 11.974}, "sites": [["K", "4a", 0, 0, 0], ["K", "4a", 0, 0, 0.4725], ["K", "4b", 0.25, 0.0496, 0.6876], ["K", "4b", 0.25, 0.2422, 0.9696], ["Ba", "4b", 0.25, 0.0033, 0.2255], ["Si", "4b", 0.25, 0.2725, 0.4274], ["Si", "8c", 0.0266, 0.3028, 0.246], ["O", "4a", 0, 0, 0.7172], ["O", "4b", 0.25, 0.0814, 0.4619], ["O", "4b", 0.25, 0.4079, 0.5235], ["O", "8c", 0.0856, 0.2248, 0.1362], ["O", "8c", 0.0923, 0.2782, 0.7971], ["O", "8c", 0.132, 0.3065, 0.3452]], "relaxed_in": "r²SCAN", "starting_structure": "a calculated one from the Materials Project"}, "values": {"electron_mass_mₑ": 0.49, "electron_masses_by_direction_mₑ": {"along b": 0.48, "along a": 0.49, "along c": 0.5}, "electron_density_of_states_mass_mₑ": 0.48, "effective_density_of_conduction_states_at_300_K_per_cm3": 8.4e+18, "conduction_bottom_at": "Γ", "distance_to_the_next_conduction_band_eV": 1.18, "hole_mass_mₑ": 35, "hole_masses_by_direction_mₑ": {"along a": 16, "along c": "over 50", "along b": "over 50"}, "hole_density_of_states_mass_mₑ": 18, "effective_density_of_valence_states_at_300_K_per_cm3": 1.9e+21, "valence_top_at": "near k = (0, 0.42, 0)", "distance_to_the_next_valence_band_eV": 0.0}, "ground_state": {"method": "r²SCAN", "program": "dft", "energy_above_hull_meV_per_atom": 0, "magnetic_order": "none"}, "notes_on_the_results": {"notes": ["Holes, whose edge lies at a point near k = (0, 0.42, 0): 16.3 mₑ along a, 77 along c and 91 along b, with a harmonic mean of 35.2. Their density-of-states mass, with all bands and valleys, is 17.8 mₑ. At the edge's own wavevector, the next band lies 0.06 eV lower. Among the states within 0.1 eV of the edge, that vertical distance falls to zero."]}, "run_times": {"this_property": ["r²SCAN single point with band energies, 6 runs (34 atoms, 18 k-points): from 21 s (bands at 24 k-points) to 3.2 min (bands at 320 k-points) on 16 vCPUs, summing to 7.5 min.", "r²SCAN single point with band energies (34 atoms, 18 k-points, bands at 1 k-point): 22 s on 4 vCPUs (AMD EPYC).", "BoltzTraP2, band interpolation and Boltzmann transport (34 atoms, 12 bands, 249 irreducible k-points): 9 s on 4 vCPUs (AMD EPYC).", "Together these used 2.0 vCPU-hours."]}}